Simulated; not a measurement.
{"formula": "CaPb3Br8", "space_group": "R-3m", "property": "refractive index and optical absorption", "method": {"name": "r²SCAN+rVV10 by independent particles, moved to HSE06's gap, without excitons, local fields, phonons or spin–orbit coupling", "program": "dft", "known_error": "In our tests on 54 crystals with direct gaps over 1.2 eV, it missed the refractive index measured below the gap by 3% on average, while Abbe numbers were about a quarter too high, and absorption near the edge was often only half the measured."}, "notes": ["Local fields would lower the index and the absorption most for light polarised perpendicular to its layers. In our tests on four layered semiconductors, that index less the one within the layers was 0.2 to 0.6 too high, so a large birefringence may be half the real one, and a small one many times too small or of the wrong sign. If p, d or f levels of Pb form a band edge, spin–orbit coupling mixes them, which can brighten a weak or forbidden transition, though not one that parity forbids, and can shrink the spread between polarisations.", "The onsets share the error of HSE06's gap. In our tests on ten halides of Tl or Pb, HSE06 without spin–orbit coupling missed the measured gap by 0.3 eV on average, either way.", "In our tests on five halides of Tl or Pb, HSE06's gap with the coupling was 0.4 to 1.0 eV narrower than the measured one.", "Coordinates of k are in the reciprocal axes of the conventional cell.", "The remaining notes are on the crystal's structure and ground state.", "Without spin–orbit coupling, the gap in r²SCAN+rVV10 of a halide of Tl or Pb is typically about 10% too narrow.", "With spin–orbit coupling a gap in r²SCAN+rVV10 is usually too narrow, so it needn't be nearer the real one than the gap without."], "caution": "Some of these results are doubtful; see the notes after them.", "structure": {"cell": {"a": 8.774, "c": 18.637}, "sites": [["Ca", "3a", 0, 0, 0], ["Pb", "9e", 0.5, 0, 0], ["Br", "6c", 0, 0, 0.2444], ["Br", "18h", 0.16, 0.84, 0.0859]], "relaxed_in": "r²SCAN+rVV10", "starting_structure": "a calculated one from the Alexandria database"}, "values": {"refractive_index_at_long_wavelengths": 2.09, "electronic_permittivity": 4.37, "refractive_index_at_589_nm": 2.18, "refractive_index_at_589_nm_by_polarisation": {"across c": 2.21, "along c": 2.11}, "birefringence_at_long_wavelengths": 0.084, "birefringence_at_589_nm": 0.095, "abbe_number": 17, "onset_of_direct_absorption_at_1_per_μm_eV": 3.92, "onset_above_band_gap_eV": 0.2, "onset_of_direct_absorption_at_10_per_μm_eV": 4.77, "direct_absorption_at_589_nm_per_μm": 0, "efficiency_of_an_ideal_solar_cell_0.5_μm_thick_by_direct_absorption_percent": 0.1}, "ground_state": {"method": "r²SCAN+rVV10", "program": "dft", "energy_above_hull_meV_per_atom": 29, "magnetic_order": "none"}, "notes_on_the_results": {"notes": ["Every transition is moved up by 0.49 eV, which makes the least direct gap 3.80 eV, as in HSE06. The band gap in HSE06 is 3.72 eV, and without phonons nothing is absorbed between the two.", "The transition across r²SCAN+rVV10's least direct gap, at the zone-boundary point k = (0, 0, 1.5), is weak: its Kane energy 2|p|²/m is 0.83 eV, as a mean over polarisations (0.00 across c and 2.5 along c). The first transition at that point whose mean Kane energy is 1 eV or more lies 1.12 eV higher.", "Some polarisation reaches 1 per μm at 3.82 eV, and at 4.19 eV all of them do, a spread of 0.37 eV. By axis, it is first reached at 4.19 eV across c and 3.82 eV along c.", "Up to 11 eV, the mean ε₂, smoothed by 0.1 eV, has peaks of 11 at 5.7 eV and 2.6 at 8.5 eV.", "Spin–orbit coupling, which is left out, narrows the least direct gap by 0.54 eV, and may move the onsets by as much. A solar cell's efficiency could be far from this one."]}, "run_times": {"this_property": ["HSE06 single point with band energies (12 atoms, 16 k-points, bands at 2 k-points): 35 s on 16 vCPUs (Intel Xeon).", "r²SCAN+rVV10 single point with independent-particle optics (12 atoms, 50 k-points, 130 bands, k·p interpolation between the k-points): 67 s on 4 vCPUs (Intel Xeon).", "r²SCAN+rVV10 single point with independent-particle optics (12 atoms, 50 k-points, 1 k-point for the optics, 34 empty bands): 38 s on 4 vCPUs (Intel Xeon).", "Together these used 16 vCPU-minutes."]}}